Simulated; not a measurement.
{"film": "amorphous In–Ga oxide (In:Ga = 2:1)", "defect": "one F in place of an O", "method": "Plane-wave PAW DFT in our DFT code, at the one k-point (¼, ¼, ¼) and at the film's own fixed lattice. r²SCAN found the structures, with the middle of a smooth cutoff at 330 eV in the searches and then at 540 eV. HSE06, DD-PBE0 and HISS are single points at those structures, at 510 eV. DD-PBE0 has 1/ε∞ = 0.259 of exact exchange, by the film's calculated ε∞, and HISS is a double range-separated hybrid. An even number of electrons was relaxed without spin, and then tested for a lower magnetic state in r²SCAN, but not in the hybrids. \"HSE06, relaxed\" is no single point, but has each structure converged again in HSE06. At each charge DFT relaxed starting structures about the site. Where a first round of those gave a form of the wanted sort, with an even number of electrons, a learned potential proposed more. The lowest form of that sort was taken, which needn't be the lowest in the cell. Where hops were searched, it then settled, step by step, into any lower minimum that it reaches with its charge kept, either over less than 0.2 eV or, if that minimum is no hop away, by a way no higher than its lowest hop. The film wasn't annealed about it. At +1 it's the ion F⁻ at the chosen O's site, or within 2.5 Å of it. At −1, r²SCAN searched for a form that traps two further electrons on metals, of which one lies within 4.2 Å of that site or of the ion. Where there is none, or the level (+1/−1) lies over the conduction edge, it's a shallow donor as far as this search shows, and any such trap is at most metastable. Its starts had the ion at or beside its site, so that form and level are for an ion that has had no time to diffuse away. Parting into a neutral vacancy and a distant ion is often lower, and is estimated apart, where both were calculated. That adds the vacancy's formation energy to that of the added ion that is its cell's lowest in r²SCAN, with no interaction or barrier. Charge 0 wasn't searched, since all three traps of one electron that we tested gave it to the band in a larger cell. A formation energy has the Fermi level at the same method's conduction edge, counts F from ½F₂ and O from ½O₂ at rest, and has Kumagai and Oba's correction for a charge's images. A level (q/q′) is the Fermi level at which those charges' lowest forms tie. Unless they say otherwise, levels are counted from the same method's conduction edge in the perfect cell, with its atoms at rest, so a positive one is in the band. The valence edge is that cell's highest filled level, and a level under it means that the holes would rather be in the band. Two charges' forms may lie at different places, and what is calculated from both then includes the energy of that move. A site that has no such form, as one that traps nothing, has no value. Two sites that lead to one form count once. Each quantity is over the sites that have it in all the methods shown, if there are at least four, and a method that lacks over a fifth of its sites isn't shown. Any groups are by the metals about the defect's anion, or for a level or a filling about the O that was taken out.", "film's_making": "The film is modelled by 8 cubic, periodic and stoichiometric cells of 180 atoms, with no surface and no hydrogen of their own. A learned potential cooled each from a melt, at 10 K/ps from 1,900 to 700 K, at no pressure. r²SCAN relaxed the cells to zero pressure, though a cube keeps a shear stress of about 1 GPa, and aged them: it put a vacancy (neutral, and +2) or a proton at each O, or a hydride beside each metal atom, relaxed, undid that and relaxed again, and kept any form that was over 0.04 eV lower with no O–O or metal–metal bond. A wider search can still find lower ones. A sputtered or ALD film isn't made so, and its structure may differ.", "known_errors": {"levels": "At 30 sites of ten such defects in three compositions, r²SCAN's search was repeated with up to twice the starts and other random shakes. Of their 55 forms, 51 kept their energy within 0.05 eV. The other four differed by 0.3 to 0.5 eV (20 to 35% of r²SCAN's mean gap), two each way, so a search can miss a lower form. The two that fell were among the five traps beside F or Cl, so the level (+1/−1) may well be too high, there by 0.15 eV. In cells four times as large, relaxed again in r²SCAN at the lower cutoff and with no new search, 55 formation energies moved by 0.13 eV, and 39 levels by 0.12 (root mean squares; both about 9% of that gap). Those of charged added O, of two holes and of two trapped electrons moved by up to 0.5. At the same structures, 16 r²SCAN levels differed in VASP by 0.04 eV, and 47 formation energies by 0.08 (root mean squares; 3 and 6% of that gap). From each method's conduction edge, 27 two-electron levels of added O, and of N, F or Cl in an O's place, lay on average 0.60 eV higher in r²SCAN than in the RPA with G₀W₀'s edge, and 0.42 higher in HSE06 (20 and 14% of G₀W₀'s gap). DD-PBE0's and HISS's differed from the RPA's by 2 and 4% of it (root mean squares)."}, "lab_check": {"levels": "No energy or level of this defect in an amorphous film was compared with a measurement, so those and their trends with composition are unchecked. In crystals, the enthalpies of making ZnF₂ and GaF₃ from their metals' oxides and F₂, with O₂ given off, were compared with measured ones, at 298 K and with r²SCAN's harmonic modes. HSE06's were 2.5% off (0.05 eV for each F; a root mean square), within our bar of 0.2 eV, r²SCAN's and DD-PBE0's 3%, and HISS's 6%. In crystalline In₂O₃ and ZnO, r²SCAN's search found no form that traps further electrons. That agrees with measured films of In₂O₃ and (Mg,Zn)O, in which F is a shallow donor, though most of their F gives no carrier. HSE06's gap of amorphous InGaZnO₄ is 21% under measured ones, and DD-PBE0's and HISS's are 8 to 9% over."}, "density_g/cm³": 6.44, "sites": "16 in 8 cells, each an O that was chosen at random, apart from its cell's others", "of_which_had_their_hops_searched,_and_so_could_settle_lower": 16, "mean_gap_eV": {"r²SCAN": 1.44, "HSE06": 2.44, "HSE06, relaxed": 2.49}, "sites_with_a_form_from_r²SCAN's_search,_by_charge": {"+1": 16, "−1": 16}, "sites_with_both_even_charges,_by_the_stablest_at_the_conduction_edge": {"r²SCAN": {"+1": 16}, "HSE06": {"+1": 16}, "HSE06, relaxed": {"+1": 13}}, "the level (+1/−1) from the conduction edge, in eV": {"sites": 13, "mean": {"r²SCAN": 1.36, "HSE06": 1.18, "HSE06, relaxed": 1.14}, "standard_deviation": {"r²SCAN": 0.34, "HSE06": 0.34, "HSE06, relaxed": 0.34}, "least": {"r²SCAN": 0.81, "HSE06": 0.58, "HSE06, relaxed": 0.53}, "most": {"r²SCAN": 1.91, "HSE06": 1.78, "HSE06, relaxed": 1.73}, "HSE06's_mean_by_the_metals": {"In2Ga": "1.17 at 4 sites", "In4": "1.40 at 3 sites", "InGa2": "1.08 at 3 sites"}, "note": "At 9 of the 13 the trap is shallow in r²SCAN, and a larger cell may not hold it."}, "the Fermi level at which the ion at charge +1 would take two electrons and part into a neutral vacancy and a distant ion, from the conduction edge, in eV": {"sites": 11, "mean": {"r²SCAN": 1.08, "HSE06": 0.95, "HSE06, relaxed": 0.92}, "standard_deviation": {"r²SCAN": 0.12, "HSE06": 0.14, "HSE06, relaxed": 0.14}, "least": {"r²SCAN": 0.89, "HSE06": 0.73, "HSE06, relaxed": 0.71}, "most": {"r²SCAN": 1.28, "HSE06": 1.17, "HSE06, relaxed": 1.14}, "HSE06's_mean_by_the_metals": {"In2Ga": "0.95 at 4 sites", "In2Ga2": "0.87 at 3 sites"}, "note": "Those that have it needn't be typical. At 4 of the 11 the vacancy is shallow in r²SCAN."}, "the energy of filling the same site's vacancy from ½F₂, from charge 0 to +1, with electrons at the conduction edge, in eV": {"sites": 10, "mean": {"r²SCAN": -5.07, "HSE06": -4.69, "HSE06, relaxed": -4.64}, "standard_deviation": {"r²SCAN": 0.26, "HSE06": 0.23, "HSE06, relaxed": 0.24}, "least": {"r²SCAN": -5.58, "HSE06": -5.19, "HSE06, relaxed": -5.14}, "most": {"r²SCAN": -4.75, "HSE06": -4.46, "HSE06, relaxed": -4.39}, "HSE06's_mean_by_the_metals": {"In2Ga": "-4.64 at 4 sites", "In2Ga2": "-4.63 at 3 sites"}, "note": "Those that have it needn't be typical."}, "the energy of filling the same site's vacancy from ½F₂, from charge +2 to +1, with electrons at the conduction edge, in eV": {"sites": 9, "mean": {"r²SCAN": -3.98, "HSE06": -3.9, "HSE06, relaxed": -3.94}, "standard_deviation": {"r²SCAN": 0.39, "HSE06": 0.38, "HSE06, relaxed": 0.38}, "least": {"r²SCAN": -4.54, "HSE06": -4.45, "HSE06, relaxed": -4.49}, "most": {"r²SCAN": -3.43, "HSE06": -3.35, "HSE06, relaxed": -3.39}, "note": "Those that have it needn't be typical."}}